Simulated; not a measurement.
{"formula": "RhPtZnIn", "space_group": "Pmmm", "property": "Bader charges", "method": {"name": "r²SCAN, with Bader's analysis of the density", "program": "our DFT code", "known_error": "In our tests on over 100 crystals, our DFT code's and VASP's mean charges of an element differed by 0.01 e in the median, and by about 0.3 e at most, in perchlorates, where our DFT code's match a calculation with all the electrons."}, "notes": ["A Bader charge is not an oxidation state: in a salt it's usually smaller, and in an alloy it also counts how the atoms share the space.", "Our own script averages the atoms' charges, and gives any maximum of the density on a bond between two like atoms of a non-metal or metalloid to those atoms.", "Electrons between the atoms, as in an electride, count as an atom's unless the density has a maximum there.", "The values leave out spin–orbit coupling."], "structure": {"cell": {"a": 3.506, "b": 4.159, "c": 4.229}, "sites": [["Rh", "1a", 0, 0, 0], ["Pt", "1g", 0, 0.5, 0.5], ["Zn", "1d", 0.5, 0, 0.5], ["In", "1f", 0.5, 0.5, 0]], "relaxed_in": "r²SCAN", "starting_structure": "a calculated one from the Alexandria database"}, "values": {"mean_charges_e": {"Rh": -0.49, "Pt": -0.89, "Zn": 0.55, "In": 0.83}, "mean_basin_volumes_Å3": {"Rh": 17.1, "Pt": 19.6, "Zn": 11.2, "In": 13.8}}, "ground_state": {"method": "r²SCAN", "program": "our DFT code", "energy_above_hull_meV_per_atom": 39, "magnetic_order": "none"}, "run_times": {"this_property": ["Our DFT code, r²SCAN single point with Bader charges (4 atoms, 3,388 k-points): 34 s on 4 vCPUs (AMD EPYC)."]}}